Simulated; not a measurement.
{"formula": "Rb4NaMg3F12", "space_group": "Im-3m", "property": "plasma frequency and Fermi velocity", "method": {"name": "r²SCAN", "program": "The DFT code and BoltzTraP2 26.3.1", "known_error": "In our tests on 28 metals, its plasma frequencies missed the measured ones by 13% in the median and were mostly too high, most of all in the magnets Fe and FeSn, at 1.7 and 2.6 times the measured."}, "notes": ["BoltzTraP2 interpolated the bands from 84 irreducible k-points. The sums over the Fermi surface are at 300 K, without spin–orbit coupling. The plasma frequency is Drude's, unscreened. All electrons are taken to have one mean free path λ, which isn't calculated. Correlations that make electrons heavier are left out.", "These are the figures of the magnetic order that is given, and can change much with that order.", "The remaining notes are on the crystal's structure and ground state.", "Without a U, r²SCAN can turn an insulating oxide or halide with moments into a metal.", "r²SCAN can give a metal moments that are too large, or that the real one lacks, and can choose the wrong order."], "caution": "The crystal's structure or ground state is in some doubt; see the notes after the results.", "values": {"plasma_frequency_eV": 0.84, "rms_fermi_velocity_1e5_m_per_s": 0.74, "resistivity_times_mean_free_path_1e-16_ohm_m2": 54.4, "spin_polarisation_of_current_percent": -100}, "structure": {"cell": {"a": 8.288}, "sites": [["Rb", "8c", 0.25, 0.25, 0.25], ["Na", "2a", 0, 0, 0], ["Mg", "6b", 0, 0.5, 0.5], ["F", "12d", 0.25, 0, 0.5], ["F", "12e", 0.2686, 0, 0]], "relaxed_in": "r²SCAN", "starting_structure": "a calculated one from the Alexandria database"}, "ground_state": {"method": "r²SCAN", "program": "dft", "energy_above_hull_meV_per_atom": 25, "magnetic_order": "ferromagnetic", "kind_of_order_is_decided_in_this_method": false}, "notes_on_the_results": {"notes": ["The mean plasma frequency is 0.02 eV for the majority spin and 0.83 eV for the minority spin, which add in squares. In these sums the two spins have 0.00 and 0.70 states per eV and atom. With one relaxation time, the current's spin polarisation is 100%, in favour of the minority spin.", "The remaining notes are on the crystal's structure and ground state.", "The magnetic order is undecided, since the lowest states are too close to rank with confidence.", "The ground state's Fermi level lies less than 0.1 eV below a gap of about 8.2 eV, with 1 hole between them for every 20 atoms. A functional without exact exchange, or a high symmetry, can spread out a carrier that the real crystal traps."]}, "run_times": {"this_property": ["r²SCAN single point with band energies, 5 runs (20 atoms, 7×7×7 k-mesh, spin-polarised): from 12 s (bands at 20 k-points) to 95 s (bands at 320 k-points) on 16 vCPUs (Intel Xeon), summing to 3.7 min.", "BoltzTraP2, band interpolation and Boltzmann transport, 3 runs (20 atoms, 25 bands): from 10 s (20 irreducible k-points) to 12 s (84 irreducible k-points) on 4 vCPUs (AMD EPYC), summing to 32 s.", "Together these used 61 vCPU-minutes."]}}